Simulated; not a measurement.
{"formula": "KLiYF5", "space_group": "P2_1/c", "property": "point defect", "of": {"defect": "Mg on Y's site"}, "method": {"name": "r²SCAN supercell at one k-point, searched from several starting structures in PBEsol, corrected for its size, and set against HSE06's band edges", "program": "VASP 6.6.1, with our DFT code for the band edges and the permittivity, and pydefect 0.10.1 for the correction", "known_error": "Twenty-four acceptors' levels were 0.26 eV from measured ones on average, and mostly too deep; formation energies were 0.5 eV off for Schottky and Frenkel pairs, nearly all in halides, and a like calculation of neutral oxygen vacancies was 0.8 eV off."}, "notes": ["Charges from +1 to −1 were calculated, in a supercell of 96 atoms whose images lie 10.6 Å apart. There, at one mean-value k-point, away from Γ, VASP relaxed nine defect structures with PBEsol, and then, with r²SCAN, the best at each charge that the defect held. A relaxation stops, often at its first step in the second functional, once it is predicted to gain under 4 meV more in the first or 8 meV in the second, and that gain is counted. One that runs out of steps may have up to 50 meV left. The size correction (after Kumagai and Oba) uses a static permittivity of 6.5 to 6.7 by axis.", "This Mg has no valence electron left to give once the defect's charge is −1, so at +1 the further holes are on the host's atoms. Only the nearest neighbours are listed, so longer bonds may be left out.", "The remaining notes are on the crystal's structure and ground state.", "The gap of a halide in r²SCAN is typically 25 to 35% too narrow, by our tests."], "caution": "Some of these results are doubtful; see the notes after them.", "values": {"stable_charges": null, "transition_levels": null, "formation_energy_with_fermi_level_at_valence_band_top_eV": null, "formation_energy_with_fermi_level_in_mid_gap_eV": null}, "structure": {"cell": {"a": 6.447, "b": 11.697, "c": 6.269, "beta": 113.58}, "sites": [["K", "4e", 0.0551, 0.1508, 0.0408], ["Li", "4e", 0.4394, 0.745, 0.5391], ["Y", "4e", 0.3176, 0.5026, 0.18], ["F", "4e", 0.044, 0.5095, 0.8249], ["F", "4e", 0.276, 0.6966, 0.2218], ["F", "4e", 0.2908, 0.175, 0.7834], ["F", "4e", 0.3345, 0.5331, 0.549], ["F", "4e", 0.4619, 0.1058, 0.4627]], "relaxed_in": "r²SCAN", "starting_structure": "a measured one from the Crystallography Open Database"}, "ground_state": {"method": "r²SCAN", "program": "our DFT code", "energy_above_hull_meV_per_atom": 0, "magnetic_order": "none"}, "notes_on_the_results": {"notes": ["The band edges are HSE06's, by our DFT code, 9.6 eV apart. Aligned by the mean electrostatic potential, HSE06's valence-band top lies 1.06 eV below r²SCAN's, and its conduction-band bottom 0.31 eV above r²SCAN's, whose gap is 8.19 eV with the supercell's settings. Unless it is said below, a deep level stays put while those edges move, so its depth changes by that edge's shift.", "The defect's levels aren't settled, since at a charge of +1 a run didn't finish or didn't settle.", "The study goes on without counting those runs of the defect, so none of the numbers below is settled. As the Fermi level rises through the gap, the defect's charge goes from +1 to 0, then −1. (+1/0) lies 0.68 eV above the valence-band top and 8.88 eV below the conduction-band bottom. (0/−1) lies 2.01 eV above the valence-band top and 7.55 eV below the conduction-band bottom. A missing state could only deepen the acceptor level.", "At a charge of −1, it has 7 F at 2.01 to 2.34 Å, where Y had 8 F at 2.20 to 2.32 Å (of which 1 F is now 2.57 Å away). At a charge of 0, with one unpaired electron and 70% of the atoms' spin on two F, it has 7 F at 1.98 to 2.26 Å, where Y had 8 F at 2.20 to 2.32 Å (of which 1 F is now 2.99 Å away), and lies 0.3 Å off the site. At a charge of +1, it has 7 F at 1.99 to 2.24 Å, where Y had 8 F at 2.20 to 2.32 Å (of which 1 F is now 2.99 Å away), and lies 0.3 Å off the site.", "Formation energy, not settled: −0.17 eV with the Fermi level in mid-gap (1.92 eV at the valence-band top and −4.95 eV at the conduction-band bottom), under the conditions of growth that favour the defect most, with chemical potentials, counted from the elements at 0 K, of −9.65 eV for Mg and −14.82 eV for Y, in equilibrium with F₂ gas at 1000 K and 1 bar, solid LiF from the Materials Project and solid KMgF₃ from the Materials Project. Where the energy is below zero, the defect would form until it had moved the Fermi level.", "At a charge of 0 the defect can capture an electron from the conduction-band bottom, which frees 7.55 eV. Its luminescence isn't settled, since its levels aren't, so these numbers are only for information. The atoms then move, by 3.9 amu^½ Å in mass-weighted distance, and give 1.52 eV to phonons, so the emission peaks at 6.03 eV. Of that relaxation, 0.55 eV is the correction for the cell's size, mostly for the ions' polarisation beyond it. The motion and its forces are only those within the cell. By the forces that set off that motion, the phonons' mean energy is 47 meV, and so the Huang–Rhys factor is 33. That makes the band 0.63 eV wide at half its height in the cold, and 0.74 eV at 300 K. The two states' parabolas cross 6.0 eV up, which is the classical barrier to capture without light. Any error in HSE06's gap passes into these energies.", "At a charge of +1 at least one starting structure didn't settle, or rearranged the whole cell, and is left out. (+1/0) lies inside r²SCAN's own valence band, and is in the gap only if it really stays put while that edge moves to HSE06's."]}, "run_times": {"this_property": ["Our DFT code, r²SCAN single point (32 atoms, 24 k-points): 24 s on 4 vCPUs (Intel Xeon).", "Our DFT code, HSE06 single point with band energies (32 atoms, 12 k-points, bands at 3 k-points): 2.0 min on 16 vCPUs (Intel Xeon).", "Our DFT code, r²SCAN single point with band energies (32 atoms, 48 k-points, bands at 4 k-points): 14 s on 16 vCPUs (Intel Xeon).", "Our DFT code, r²SCAN DFPT Γ-point phonons, permittivity and Born charges with their ground state (32 atoms, 24 k-points, further k-points of its own for the field's response): 87 s on 16 vCPUs (AMD EPYC).", "pydefect, finite-size charge corrections, 8 runs: 2 to 3 s each on 4 vCPUs (AMD EPYC), summing to 17 s.", "Its runs, timed or not, include those on the perfect crystal, and any on an element, but not those behind its hull of competing phases."]}}